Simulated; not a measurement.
{"formula": "Bi2CuO4", "space_group": "I4/mmm", "property": "electric field gradients and quadrupole couplings", "method": {"name": "r²SCAN+U (U = 3 eV on Cu)", "program": "dft", "known_error": "In our tests on 74 crystals, none a known magnet or with a U, 83 quadrupole couplings lay typically 10% from the measured ones, but small ones can be far off, and in four salts with nearly degenerate d orbitals Fe's Mössbauer splittings were mostly 1.6 to 3 times too large."}, "notes": ["The gradients are for atoms at rest. Vzz is the tensor's principal value of largest size. A coupling is the size of eQVzz/h, for the isotope's tabulated quadrupole moment Q (Stone, IAEA, INDC(NDS)-0833, 2021, and for Bi arXiv:2503.19488). A site's number counts its element's sites in the structure's order. The gradients are calculated with harder PAW data than usual, which can change the gradients at elements other than Bi by about a tenth.", "Spin–orbit coupling is left out, which can move the gradients at and beside Bi. In our tests it moved some heavy elements' by next to nothing, and Bi's in Bi₂Se₃ by over half.", "The gradients are those of the magnetic state, whose order, uneven filling of the orbitals or slight distortion can give a site a gradient or an asymmetry that the structure's symmetry forbids. Where it makes a site's atoms differ, the largest is given. An NQR line leaves out the hyperfine field of that order, which would split it.", "The remaining notes are on the crystal's structure and ground state.", "In our tests on ten oxides and oxychlorides of divalent Cu, the gap in r²SCAN with a U missed measured ones by 0.4 eV on average, and was from 1.0 too narrow to 0.4 too wide.", "r²SCAN+U can choose the wrong magnetic order, or give one to a crystal that really has none.", "Where Cu is beyond divalent, the gap and the moments can be false: r²SCAN with a U gave both to LaCuO₃, whose films are paramagnetic metals (Wang et al., arXiv:2504.07369, 2025)."], "caution": "The crystal's structure or ground state is in some doubt; see the notes after the results.", "values": {"sites": {"Bi": {"Vzz_1e21_V_per_m2": -5.68, "asymmetry": 0.0, "Vzz_axis": "along c", "isotope": "209Bi", "quadrupole_coupling_size_MHz": 57.9, "highest_NQR_line_MHz": 9.65}, "Cu": {"Vzz_1e21_V_per_m2": -5.02, "asymmetry": 0.0, "isotope": "63Cu", "quadrupole_coupling_size_MHz": 26.7, "highest_NQR_line_MHz": 13.4}, "O1": {"Vzz_1e21_V_per_m2": 9.67, "asymmetry": 0.53, "isotope": "17O", "quadrupole_coupling_size_MHz": 5.99, "highest_NQR_line_MHz": 1.71}, "O2": {"Vzz_1e21_V_per_m2": 0.42, "asymmetry": 0.0, "isotope": "17O", "quadrupole_coupling_size_MHz": 0.262, "highest_NQR_line_MHz": 0.079}}}, "structure": {"cell": {"a": 3.934, "c": 12.42}, "sites": [["Bi", "4e", 0, 0, 0.3519], ["Cu", "2a", 0, 0, 0], ["O", "4c", 0, 0.5, 0], ["O", "4d", 0, 0.5, 0.25]], "relaxed_in": "r²SCAN+U (U = 3 eV on Cu)", "starting_structure": "a calculated one from the Alexandria database"}, "ground_state": {"method": "r²SCAN+U", "program": "dft", "energy_above_hull_meV_per_atom": 121, "magnetic_order": "antiferromagnetic"}, "notes_on_the_results": {"notes": ["By Löwdin's projections, Bi's p orbital along the axis of Vzz holds 0.56 electrons, and the two across it 0.54 each on average. These counts move charge from anions to cations, so they compare only between sites with like neighbours, and to about 0.03 electron. In our tests an imbalance of under 0.2 electron followed the gradient poorly.", "The remaining notes are on the crystal's structure and ground state.", "The crystal lies 121 meV per atom above another structure of this formula, a measured one (COD 1006031) in space group P4/ncc.", "The electrons with a U may settle in several states, and this is the lowest that a search found in this cell."]}, "run_times": {"this_property": ["r²SCAN+U single point with electric field gradients (14 atoms, 200 k-points, spin-polarised, 800 eV cutoff): 22 s on 16 vCPUs (AMD EPYC).", "r²SCAN+U single point (14 atoms, 200 k-points, spin-polarised): 19 s on 16 vCPUs (AMD EPYC).", "Together these used 11 vCPU-minutes."]}}